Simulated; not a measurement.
{"step": "NiCp2* → Ni(cyclo[CCHCHCHCH])(Cp)* + H*", "abbreviations": {"Cp": "cyclopentadienyl, C5H5"}, "face": "Ni(111)", "about": "Part of a network of reactions for the thermal atomic layer deposition of Ni on itself. The slab was cut from the crystal at rev-vdW-DF2's lattice (a = 3.497 Å), and is 6.1 Å thick, with its lowest 50% of atoms held. It's a magnet in rev-vdW-DF2, with up to 0.7 μB on an atom, and the learned potentials that proposed its structures take no spin. In rev-vdW-DF2's tests of this slab with Cl, CO and an adatom, a finer k-mesh than the energies' moved an energy of adsorption by up to 0.01 eV (0.8%), a wider cell (where the site was the same) by 0.007 eV (0.4%), and more held layers by 0.01 eV (0.6%), where the percentages are of those energies' mean size. r²SCAN+rVV10 makes the clean slab a stronger magnet than rev-vdW-DF2 does (0.81 μB an atom against 0.65), and can stand apart on it: counted from CH₄ and H₂, it puts a C atom 0.48 eV higher, against at most 0.13 on the pure metals without spin.", "method": "Plane-wave PAW DFT in our DFT code. rev-vdW-DF2 made the structures and vibrations, from starts that learned potentials proposed, and r²SCAN+rVV10, optB88-vdW and RPBE are single points on those structures. optB88-vdW is close kin to rev-vdW-DF2, so their agreement shows little, and RPBE has no dispersion, so it binds large fragments too weakly. A star marks what is adsorbed. Each fragment is alone in its cell on a clean face, where a film that grows is crowded and rough. Energies are electronic, with no zero-point energy unless they say so. The slab is Ni100, with its lowest 50 atoms held, in a cell of 1.32 nm² by 25 Å, with a dipole correction. Its k-mesh is 2×2 shifted for structures and 2×2 shifted for energies, which are extrapolated from a Gaussian smearing of 0.2 eV. Each energy had a search for lower electronic states. rev-vdW-DF2's also tested for a magnet, and the other methods have spin only where it found one. Wavenumbers are with the slab held still, so by the reduced mass the stretch of a bond to one of its atoms is too low, by up to about half where that atom is much the lighter. Reactants and products are each at their lowest found, and apart, from runs that aren't among those timed here. For a metal complex that any cycle doses, a whole silane, H2, O2, O3 and N2O, that is only among the forms in which it lands from the gas. Free molecules and solids were relaxed in rev-vdW-DF2 too, in cells and meshes of their own, and each method has one cutoff for them and the slab. Atoms count as bonded within 1.22 times the sum of their covalent radii plus 0.1 Å, and hollows of different stacking aren't told apart.", "search": "The learned potential PET-MAD began 18 scans and 40 guesses with the bonds half made, and refined the lowest, which it also tried at 24 other places. Another learned potential climbed from 32 copies of the lowest tops. DFT tried 4 of the lowest paths, and a lower one may exist. Moves between sites and conformers are taken to be faster than the step. One calculator jumped between all these structures, which is the likely cause of any warning on its trajectory's energy.", "known_errors": ["Against 15 barriers of small molecules on Ru, Rh, Ir and NiAl, derived from measurements (three are those of functionals that match molecular beams, one of them RPBE), the mean absolute error was 0.41 eV (46% of the mean size) in rev-vdW-DF2, 0.50 (55%) in r²SCAN+rVV10, 0.35 (39%) in optB88-vdW and 0.16 (18%) in RPBE. On average rev-vdW-DF2 put the 7 from the gas 0.56 eV (77%) too low, the 5 splittings on the surface 0.29 eV (31%) too low and the 3 recombinations 0.28 eV (22%) too high. In rev-vdW-DF2, 29 differences between them of over 0.2 eV (0.87 on average) were 58% off, and 86% had the right sign. So rev-vdW-DF2 missed our pass mark (0.2 eV and 25%, with differences under 50% off and 85% right in sign). RPBE met it. Trends between faces are barely tested. No measured case had a halogen, a precursor or a large ligand, or was on Mo or a silicide.", "In all 26 whole reactions that were checked against tabulated enthalpies (of metal halides, carbonyls and RuO₄), all four methods put the way from the gaseous precursor to the film too far uphill, by a mean 1.6 to 1.9 eV a molecule (47% to 57% of the mean size). Their spread doesn't show this error, and how it's shared among the steps is unknown.", "A random 162 steps were searched again on PET-MAD alone, about three times as hard and from another seed. In rev-vdW-DF2 its top was over 0.1 eV lower (about 14% of a typical barrier) in 24, and that much higher in 11. Only 10 of the lower ones were converged saddles that lead to the products, and those were at most 0.5 eV lower.", "As a test of the program alone, VASP made r²SCAN+rVV10 single points on the same structures for 1099 steps of smaller fragments without spin. Its barriers differed from our DFT code's by a mean 0.004 eV (0.6% of their mean size), and by at most 0.03."], "outcome": "The top is a saddle that was converged on DFT's forces, with a negative curvature along its mode. DFT relaxations from its two sides gave the structures before and after it. Those could stop at 0.05 eV/Å, so either may be a shelf and no true minimum.", "top_above_the_reactants_eV": {"rev-vdW-DF2": 0.82, "r²SCAN+rVV10": 0.91, "optB88-vdW": 0.93, "RPBE": 1.05, "range": "0.23 eV, 25% of their mean size (0.11 eV without RPBE)"}, "top_above_the_free_molecule_eV": {"rev-vdW-DF2": -0.92, "r²SCAN+rVV10": -0.72, "optB88-vdW": -0.71, "RPBE": 1.1, "range": "2.02 eV, 234% of their mean size (0.21 eV without RPBE)", "signs": "differ, but only by RPBE's"}, "reaction_energy_eV": {"rev-vdW-DF2": -1.88, "r²SCAN+rVV10": -1.97, "optB88-vdW": -1.82, "RPBE": -1.21, "range": "0.76 eV, 44% of their mean size (0.15 eV without RPBE)", "signs": "agree"}, "rates": {"about": "By transition-state theory, at kT/h over the highest in free energy of the top and the two sides, with no tunnelling, diffusion or count of equivalent paths. Where two fragments meet, a constant is per site, and is to be multiplied by both coverages. The adsorbate's atoms vibrate harmonically on a rigid slab, with imaginary modes and those under 50 cm⁻¹ raised to that, which understates the entropy of what is loosely bound.", "°C": [200, 300, 400], "forward": {"rev-vdW-DF2_zero_point_change_to_the_top_eV": -0.18, "rev-vdW-DF2_prefactor_over_the_top_at_300_°C_per_s": "4.9e+12", "log10_rate_constant_per_s": {"rev-vdW-DF2": [5.7, 7.0, 7.9], "r²SCAN+rVV10": [4.8, 6.2, 7.3], "optB88-vdW": [4.6, 6.1, 7.1], "RPBE": [3.4, 5.0, 6.2], "range": [2.3, 2.0, 1.7], "range_without_RPBE": [1.1, 0.9, 0.8]}}, "backward": {"rev-vdW-DF2_zero_point_change_to_the_top_eV": -0.09, "rev-vdW-DF2_prefactor_over_the_top_at_300_°C_per_s": "9.5e+13", "log10_rate_constant_per_s": {"rev-vdW-DF2": [-13.9, -9.0, -5.4], "r²SCAN+rVV10": [-15.9, -10.6, -6.8], "optB88-vdW": [-14.5, -9.4, -5.8], "RPBE": [-9.2, -5.0, -2.1], "range": [6.7, 5.6, 4.7], "range_without_RPBE": [2.0, 1.6, 1.4]}}, "from_the_gas": {"about": "Of an ideal gas that is trapped at every collision, and then either leaves or takes this step, on 15 sites a nm².", "collisions_per_site_and_s_at_10_Pa": [5900.0, 5300.0, 4900.0], "log10_chance_per_collision": {"rev-vdW-DF2": [0.0, 0.0, 0.0], "r²SCAN+rVV10": [0.0, 0.0, 0.0], "optB88-vdW": [0.0, 0.0, 0.0], "RPBE": [-14.6, -12.7, -11.4], "range": [14.6, 12.7, 11.4], "range_without_RPBE": [0.0, 0.0, 0.0]}}}, "in_rev-vdW-DF2": {"apart": {"NiCp2*": "C to 1 Ni (×5)", "Ni(cyclo[CCHCHCHCH])(Cp)*": "Ni to 3 Ni; C to 2 Ni; C to 1 Ni (×4)", "H*": "H to 3 Ni"}, "along_the_path": {"before": {"eV_against_the_top_on_the_structures_mesh": -0.79, "parting_C4–H5_Å": 1.09, "bonded": "C to 1 Ni (×4)"}, "top": {"eV_against_the_top_on_the_structures_mesh": 0.0, "parting_C4–H5_Å": 1.69, "bonded": "C to 1 Ni (×4); C to 3 Ni; H to 1 Ni"}, "after": {"eV_against_the_top_on_the_structures_mesh": -0.89, "parting_C4–H5_Å": 3.07, "bonded": "C to 1 Ni (×4); C to 3 Ni; H to 3 Ni"}}, "at_the_top": {"bonds_to_the_slab_Å": {"C2–Ni(s)": [2.05], "C4–Ni(s)": [1.94, 2.16, 2.16], "H5–Ni(s)": [1.49], "C6–Ni(s)": [2.05], "C8–Ni(s)": [2.1], "C10–Ni(s)": [2.1]}, "own_bonds_Å": {"Ni1–C2": 2.05, "Ni1–C4": 1.91, "C2–C4": 1.53, "Ni1–C6": 2.05, "C4–C6": 1.53, "C6–C8": 1.48, "C2–C10": 1.48, "C8–C10": 1.44, "Ni1–C12": 2.14, "Ni1–C14": 2.14, "C12–C14": 1.42, "Ni1–C16": 2.1, "C14–C16": 1.44, "Ni1–C18": 2.12, "C16–C18": 1.43, "Ni1–C20": 2.1, "C12–C20": 1.44, "C18–C20": 1.43}, "bader_charge_e": -0.3, "bader_charges_e": {"Ni1": 0.61, "C2": -0.22, "C4": -0.34, "C6": -0.22, "C8": -0.11, "C10": -0.11, "C12": -0.1, "C14": -0.1, "C16": -0.11, "C18": -0.11, "C20": -0.11}, "work_function_eV": {"clean": 5.34, "with_it": 4.28}, "d_band_centre_of_the_bonded_atoms_when_clean_eV": -1.46, "moment_of_the_cell_μB": {"clean": 64.57, "with_it": 62.67}, "largest_move_of_a_slab_atom_Å": 0.22, "wavenumbers_cm-1": "864i 42 42 48 76 90 90 121 140 201 256 279 295 309 342 346 440 502 546 563 577 707 708 733 743 756 765 776 806 813 814 825 865 875 876 903 946 968 985 1002 1012 1034 1039 1109 1181 1189 1245 1259 1305 1317 1324 1397 1419 1854 3055 3056 3081 3091 3130 3132 3142 3148 3158", "structure_Å": "Ni1 0.00 0.00 3.46; C2 0.19 -1.46 2.02; H3 -0.61 -2.18 2.21; C4 0.03 -0.02 1.54; H5 -1.41 0.84 1.63; C6 1.36 0.56 2.02; H7 1.59 1.61 2.21; C8 2.36 -0.54 2.08; H9 3.33 -0.40 2.57; C10 1.64 -1.78 2.08; H11 2.00 -2.69 2.56; C12 -1.77 0.27 4.63; H13 -2.78 0.16 4.25; C14 -1.01 1.46 4.65; H15 -1.32 2.43 4.29; C16 0.29 1.14 5.19; H17 1.11 1.84 5.32; C18 0.31 -0.24 5.53; H19 1.14 -0.78 5.98; C20 -0.95 -0.79 5.15; H21 -1.25 -1.83 5.24; Ni(s) 0.04 -1.52 -0.02; Ni(s) -1.16 0.67 0.18; Ni(s) 1.34 0.72 -0.02; Ni(s) 2.56 -1.48 0.22"}}, "notes": ["NiCp2* is taken as it lands from the gas, with no full bond from its Ni to the slab. A form with one may be much lower, and may be the one in which it lands on another face.", "Whatever has over nine atoms other than H is in a wider cell than the rest. Each energy is taken against its own cell's clean slab."], "doubts": ["Some of these results are doubtful; see the notes after them."], "notes_on_the_results": {"doubts": ["Ni(cyclo[CCHCHCHCH])(Cp)* has a ring that lies on the slab, and holds its Ni by only one carbon, so it's well on the way to splitting."]}, "run_times": ["a search for a fragment's poses with the learned potential PET-MAD (121 atoms): 1,142 s on 16 vCPUs (Intel Xeon).", "a search for a step's saddles with the learned potential PET-MAD (121 atoms): 1,531 s on 16 vCPUs (Intel Xeon).", "rev-vdW-DF2 search for a saddle and its ends in our DFT code, with the learned potential PET-MAD choosing the steps, 2 runs (121 atoms): 1,638 to 3,198 s each on 16 vCPUs (AMD EPYC).", "rev-vdW-DF2 relaxation of a slab in our DFT code (100 atoms): 535 s on 16 vCPUs (Intel Xeon).", "rev-vdW-DF2 single point on a slab in our DFT code, with a search for lower electronic states, 3 runs (100 to 121 atoms): 339 to 577 s each on 16 vCPUs (AMD EPYC, Intel Xeon).", "r²SCAN+rVV10 single point on a slab in our DFT code, with a search for lower electronic states, 2 runs (100 to 121 atoms): 732 to 895 s each on 16 vCPUs (AMD EPYC, Intel Xeon).", "optB88-vdW single point on a slab in our DFT code, with a search for lower electronic states, 2 runs (100 to 121 atoms): 346 to 526 s each on 16 vCPUs (AMD EPYC, Intel Xeon).", "RPBE single point on a slab in our DFT code, with a search for lower electronic states, 2 runs (100 to 121 atoms): 389 to 428 s each on 16 vCPUs (AMD EPYC, Intel Xeon).", "searches for saddles and their ends with a learned potential, and not DFT (121 atoms): 20 s on one shared H100.", "rev-vdW-DF2 force constants of an adsorbate by finite differences in our DFT code, 4 runs (121 atoms): 1,674 to 4,011 s each on 16 vCPUs (AMD EPYC, Intel Xeon)."]}